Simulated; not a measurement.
{"series": "Core levels of the products of the adsorption of the compounds SiX4 on bare NiAl(110)", "what_changes": "the ligands", "about": "These values are gathered from the members' own records, and the series may have further members that aren't given here. A pair of members is compared in the methods that have both. The methods disagree on it if two put it in opposite orders, each by more than any stated margin, and it's otherwise too close to tell if one is within that margin. Signs are counted likewise. A percentage is null where the mean size is within the margin. Agreement between methods doesn't show that they're right.", "quantities": [{"quantity": "Si 2p3/2 binding energy from the Fermi level, in eV", "methods_and_checks": ["Plane-wave PAW DFT in VASP 6.6.1, as the difference of total energies with and without a core hole, corrected on a surface for the hole's periodic images. Each functional takes the same structure, which r²SCAN+rVV10 in our DFT code relaxed, mostly from a learned potential's proposal. Each element's binding energies are tied to one measured line, so the functionals' agreement on their size shows little, and it's their changes between members that test them. The runs have a frozen core, and on our test molecules r²SCAN's 2p shifts of Al, Si, P and S were on average 6 to 7% larger than all-electron PySCF's, by up to 0.6 eV, and some metals' were off by as large a share or more. A small shift whose initial- and final-state parts nearly cancel can be off by a larger one. A member with unlike atoms of an element gives the sort that its note names. Unless the quantity names an element, that atom can be of another element from one member to the next, as the one that binds comes first. Outside metals each face has its own zero, its vacuum level, so a change of binding energy between faces includes that of their potentials, and spectra wouldn't show it as it stands. Members can differ in their site and coverage, and their own records have the known errors."], "members": [{"member": "SiCl4", "note": "2p3/2 of Si in Cl3Si, bonded to 3 Cl, and to Ni of the surface; its sort is unchecked against measurements", "r²SCAN": 101.62, "RPBE": 101.54, "PBEsol": 101.57}, {"member": "SiBr4", "note": "2p3/2 of Si in Br3Si, bonded to 3 Br, and to Ni of the surface; its sort is unchecked against measurements", "r²SCAN": 101.36, "RPBE": 101.26, "PBEsol": 101.32}, {"member": "SiI4", "note": "2p3/2 of Si, bonded to 2 Ni and Al of the surface; its sort is unchecked against measurements", "r²SCAN": 98.58, "RPBE": 98.72, "PBEsol": 98.92}], "agreement": {"margin": 0.1, "all methods": {"on_each_member's_sign": {"agree": 3, "disagree": 0}, "on_each_pair's_order": {"agree": 3, "disagree": 0}}, "RPBE against r²SCAN": {"on_each_member's_sign": {"agree": 3, "disagree": 0}, "on_each_pair's_order": {"agree": 3, "disagree": 0}, "mean_difference": -0.0133, "mean_absolute_difference_as_percent_of_the_mean_size": 0.1, "mean_absolute_difference_in_changes_between_members_as_percent_of_their_mean_size": 7.9}, "PBEsol against r²SCAN": {"on_each_member's_sign": {"agree": 3, "disagree": 0}, "on_each_pair's_order": {"agree": 3, "disagree": 0}, "mean_difference": 0.0833, "mean_absolute_difference_as_percent_of_the_mean_size": 0.1, "mean_absolute_difference_in_changes_between_members_as_percent_of_their_mean_size": 12.8}}}, {"quantity": "shift of the named atom's line from the free molecule's, in eV", "methods_and_checks": ["Plane-wave PAW DFT in VASP 6.6.1, as the difference of total energies with and without a core hole, corrected on a surface for the hole's periodic images. Each functional takes the same structure, which r²SCAN+rVV10 in our DFT code relaxed, mostly from a learned potential's proposal. Each element's binding energies are tied to one measured line, so the functionals' agreement on their size shows little, and it's their changes between members that test them. The runs have a frozen core, and on our test molecules r²SCAN's 2p shifts of Al, Si, P and S were on average 6 to 7% larger than all-electron PySCF's, by up to 0.6 eV, and some metals' were off by as large a share or more. A small shift whose initial- and final-state parts nearly cancel can be off by a larger one. A member with unlike atoms of an element gives the sort that its note names. Unless the quantity names an element, that atom can be of another element from one member to the next, as the one that binds comes first. Outside metals each face has its own zero, its vacuum level, so a change of binding energy between faces includes that of their potentials, and spectra wouldn't show it as it stands. Members can differ in their site and coverage, and their own records have the known errors."], "members": [{"member": "SiCl4", "note": "2p3/2 of Si in Cl3Si, bonded to 3 Cl, and to Ni of the surface; counted from free SiCl4's Si bonded to 4 Cl; its sort is unchecked against measurements", "r²SCAN": -3.75, "RPBE": -3.76, "PBEsol": -3.61}, {"member": "SiBr4", "note": "2p3/2 of Si in Br3Si, bonded to 3 Br, and to Ni of the surface; counted from free SiBr4's Si bonded to 4 Br; its sort is unchecked against measurements", "r²SCAN": -3.47, "RPBE": -3.45, "PBEsol": -3.34}, {"member": "SiI4", "note": "2p3/2 of Si, bonded to 2 Ni and Al of the surface; counted from free SiI4's Si bonded to 4 I; its sort is unchecked against measurements", "r²SCAN": -5.39, "RPBE": -5.17, "PBEsol": -4.98}], "agreement": {"margin": 0.1, "all methods": {"on_each_member's_sign": {"agree": 3, "disagree": 0}, "on_each_pair's_order": {"agree": 3, "disagree": 0}}, "RPBE against r²SCAN": {"on_each_member's_sign": {"agree": 3, "disagree": 0}, "on_each_pair's_order": {"agree": 3, "disagree": 0}, "mean_difference": 0.0767, "mean_absolute_difference_as_percent_of_the_mean_size": 2.0, "mean_absolute_difference_in_changes_between_members_as_percent_of_their_mean_size": 12.0}, "PBEsol against r²SCAN": {"on_each_member's_sign": {"agree": 3, "disagree": 0}, "on_each_pair's_order": {"agree": 3, "disagree": 0}, "mean_difference": 0.227, "mean_absolute_difference_as_percent_of_the_mean_size": 5.4, "mean_absolute_difference_in_changes_between_members_as_percent_of_their_mean_size": 14.6}}}, {"quantity": "shift from the substrate's own line, of a surface atom that the species has changed, in eV", "methods_and_checks": ["Plane-wave PAW DFT in VASP 6.6.1, as the difference of total energies with and without a core hole, corrected on a surface for the hole's periodic images. Each functional takes the same structure, which r²SCAN+rVV10 in our DFT code relaxed, mostly from a learned potential's proposal. Each element's binding energies are tied to one measured line, so the functionals' agreement on their size shows little, and it's their changes between members that test them. The runs have a frozen core, and on our test molecules r²SCAN's 2p shifts of Al, Si, P and S were on average 6 to 7% larger than all-electron PySCF's, by up to 0.6 eV, and some metals' were off by as large a share or more. A small shift whose initial- and final-state parts nearly cancel can be off by a larger one. A member with unlike atoms of an element gives the sort that its note names. Unless the quantity names an element, that atom can be of another element from one member to the next, as the one that binds comes first. Outside metals each face has its own zero, its vacuum level, so a change of binding energy between faces includes that of their potentials, and spectra wouldn't show it as it stands. Members can differ in their site and coverage, and their own records have the known errors."], "members": [{"member": "SiCl4", "note": "2p3/2 of surface Ni bonded to 6 Al and 4 Ni, and to Si of the species; its sort is unchecked against measurements", "r²SCAN": 0.67, "RPBE": 0.6, "PBEsol": 0.57}, {"member": "SiBr4", "note": "2p3/2 of surface Ni bonded to 6 Al and 4 Ni, and to Si of the species; its sort is unchecked against measurements", "r²SCAN": 0.65, "RPBE": 0.58, "PBEsol": 0.55}, {"member": "SiI4", "note": "2p3/2 of surface Ni bonded to 6 Al and 4 Ni, and to Si of the species; its sort is unchecked against measurements", "r²SCAN": 0.2, "RPBE": 0.17, "PBEsol": 0.16}], "agreement": {"margin": 0.1, "all methods": {"on_each_member's_sign": {"agree": 3, "disagree": 0}, "on_each_pair's_order": {"agree": 2, "disagree": 0, "too_close_to_tell": 1}}, "RPBE against r²SCAN": {"on_each_member's_sign": {"agree": 3, "disagree": 0}, "on_each_pair's_order": {"agree": 2, "disagree": 0, "too_close_to_tell": 1}, "mean_difference": -0.0567, "mean_absolute_difference_as_percent_of_the_mean_size": 11.2, "mean_absolute_difference_in_changes_between_members_as_percent_of_their_mean_size": 8.5}, "PBEsol against r²SCAN": {"on_each_member's_sign": {"agree": 3, "disagree": 0}, "on_each_pair's_order": {"agree": 2, "disagree": 0, "too_close_to_tell": 1}, "mean_difference": -0.08, "mean_absolute_difference_as_percent_of_the_mean_size": 15.8, "mean_absolute_difference_in_changes_between_members_as_percent_of_their_mean_size": 12.8}}}]}